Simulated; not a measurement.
{"formula": "HgSe", "space_group": "Pm-3n", "property": "Bader charges", "method": {"name": "r²SCAN+rVV10, with Bader's analysis of the density", "program": "our DFT code", "known_error": "In our tests on over 100 crystals, our DFT code's and VASP's mean charges of an element differed by 0.01 e in the median, and by about 0.3 e at most, in perchlorates, where our DFT code's match a calculation with all the electrons."}, "notes": ["A Bader charge is not an oxidation state: in a salt it's usually smaller, and in an alloy it also counts how the atoms share the space.", "Our own script averages the atoms' charges, and gives any maximum of the density on a bond between two like atoms of a non-metal or metalloid to those atoms.", "Electrons between the atoms, as in an electride, count as an atom's unless the density has a maximum there.", "The values leave out spin–orbit coupling."], "caution": "The crystal's structure or ground state is in some doubt; see the notes after the results.", "structure": {"cell": {"a": 7.574}, "sites": [["Hg", "6c", 0.25, 0, 0.5], ["Se", "6d", 0.25, 0.5, 0]], "relaxed_in": "r²SCAN+rVV10", "starting_structure": "a calculated one from the Alexandria database"}, "values": {"mean_charges_e": {"Hg": 0.44, "Se": -0.44}, "mean_basin_volumes_Å3": {"Hg": 28.7, "Se": 32.8}}, "ground_state": {"method": "r²SCAN+rVV10", "program": "our DFT code", "energy_above_hull_meV_per_atom": 151, "magnetic_order": "none"}, "notes_on_the_results": {"notes": ["The basins leave out 15% of the cell, where the density is under 0.001 electrons per bohr³.", "The remaining notes are on the crystal's structure and ground state.", "The crystal lies 151 meV per atom above another structure of this formula, one from the Materials Project in space group P3_221.", "Another structure of this formula, a measured one (COD 9000047) in space group F-43m, lies 127 meV per atom below the crystal.", "The ground state's bands, in r²SCAN+rVV10, touch or overlap only slightly, and that functional can close a real gap."]}, "run_times": {"this_property": ["Our DFT code, r²SCAN+rVV10 single point with Bader charges (12 atoms, 256 k-points): 46 s on 4 vCPUs (Intel Xeon)."]}}